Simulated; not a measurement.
{"series": "Ions by the loss of O from TeO2Brₙ, in the gas", "what_changes": "the number of Br ligands, n", "about": "These values are gathered from the members' own records, and the series may have further members that aren't given here. A pair of members is compared in the methods that have both. The methods disagree on it if two put it in opposite orders, each by more than any stated margin, and it's otherwise too close to tell if one is within that margin. Signs are counted likewise. A percentage is null where the mean size is within the margin. Agreement between methods doesn't show that they're right.", "quantities": [{"quantity": "the threshold at 0 K of dissociative attachment, with the electron on what is lost, in eV", "methods_and_checks": ["A threshold is the least energy that an electron has to bring for the parts at rest, with no barrier or resonance calculated, and a negative one means that the step gives out energy. Single points in PySCF, in a triple-zeta basis with diffuse functions (quadruple zeta for CCSD(T)), on ωB97X-D3(BJ) structures, with a shared spin–orbit shift and, unless the value is vertical, zero-point energy. A member may never have been made. Each ion has the lowest form that any start reached. Other isomers weren't searched for, and may lie lower. Thresholds of attachment aren't checked against measurements."], "members": [{"member": "e⁻ + TeO2 → TeO + O⁻", "note": "ωB97M-V is 0.42 eV from CCSD(T) for this value, so the main value is unsure.", "ωB97M-V": 2.1, "PBE0-D3(BJ)": 2.14, "r²SCAN-D4": 2.27, "B2GP-PLYP-D3(BJ)": 2.39, "CCSD(T)": 2.52}, {"member": "e⁻ + TeO2Br → TeOBr + O⁻", "ωB97M-V": 0.81, "PBE0-D3(BJ)": 1.0, "r²SCAN-D4": 1.17, "B2GP-PLYP-D3(BJ)": 0.98, "CCSD(T)": 1.09}, {"member": "e⁻ + TeO2Br2 → TeOBr2 + O⁻", "ωB97M-V": 0.49, "PBE0-D3(BJ)": 0.59, "r²SCAN-D4": 0.67, "B2GP-PLYP-D3(BJ)": 0.61, "CCSD(T)": 0.79}], "agreement": {"margin": 0.05, "all methods": {"on_each_member's_sign": {"agree": 3, "disagree": 0}, "on_each_pair's_order": {"agree": 3, "disagree": 0}}, "PBE0-D3(BJ) against ωB97M-V": {"on_each_member's_sign": {"agree": 3, "disagree": 0}, "on_each_pair's_order": {"agree": 3, "disagree": 0}, "mean_difference": 0.11, "mean_absolute_difference_as_percent_of_the_mean_size": 9.7, "mean_absolute_difference_in_changes_between_members_as_percent_of_their_mean_size": 9.3}, "r²SCAN-D4 against ωB97M-V": {"on_each_member's_sign": {"agree": 3, "disagree": 0}, "on_each_pair's_order": {"agree": 3, "disagree": 0}, "mean_difference": 0.237, "mean_absolute_difference_as_percent_of_the_mean_size": 20.9, "mean_absolute_difference_in_changes_between_members_as_percent_of_their_mean_size": 11.8}, "B2GP-PLYP-D3(BJ) against ωB97M-V": {"on_each_member's_sign": {"agree": 3, "disagree": 0}, "on_each_pair's_order": {"agree": 3, "disagree": 0}, "mean_difference": 0.193, "mean_absolute_difference_as_percent_of_the_mean_size": 17.1, "mean_absolute_difference_in_changes_between_members_as_percent_of_their_mean_size": 10.6}, "CCSD(T) against ωB97M-V": {"on_each_member's_sign": {"agree": 3, "disagree": 0}, "on_each_pair's_order": {"agree": 3, "disagree": 0}, "mean_difference": 0.333, "mean_absolute_difference_as_percent_of_the_mean_size": 29.4, "mean_absolute_difference_in_changes_between_members_as_percent_of_their_mean_size": 8.7}}}, {"quantity": "the threshold at 0 K of dissociative ionisation, in eV", "methods_and_checks": ["A threshold is the least energy that an electron has to bring for the parts at rest, with no barrier or resonance calculated, and a negative one means that the step gives out energy. Single points in PySCF, in a triple-zeta basis with diffuse functions (quadruple zeta for CCSD(T)), on ωB97X-D3(BJ) structures, with a shared spin–orbit shift and, unless the value is vertical, zero-point energy. A member may never have been made. Each ion has the lowest form that any start reached. Other isomers weren't searched for, and may lie lower. The check that follows covers only the members that are marked as within it. On 16 measured thresholds of dissociative ionisation (of halomethanes, three hydrides and three carbonyls), ωB97M-V is off by a mean of 0.25 eV (2.1%), which passes the limit of 3% that was set beforehand, as do its trends."], "members": [{"member": "e⁻ + TeO2 → TeO⁺ + O + 2 e⁻", "ωB97M-V": 12.9, "PBE0-D3(BJ)": 12.95, "r²SCAN-D4": 13.22, "B2GP-PLYP-D3(BJ)": 12.92, "CCSD(T)": 13.06}, {"member": "e⁻ + TeO2Br → TeOBr⁺ + O + 2 e⁻", "ωB97M-V": 11.36, "PBE0-D3(BJ)": 11.44, "r²SCAN-D4": 11.67, "B2GP-PLYP-D3(BJ)": 11.15, "CCSD(T)": 11.33}, {"member": "e⁻ + TeO2Br2 → TeOBr2⁺ + O + 2 e⁻", "note": "ωB97M-V is 0.42 eV from CCSD(T) for this value, so the main value is unsure.", "ωB97M-V": 11.86, "PBE0-D3(BJ)": 11.81, "r²SCAN-D4": 12.09, "B2GP-PLYP-D3(BJ)": 12.09, "CCSD(T)": 12.28}], "agreement": {"margin": 0.05, "all methods": {"on_each_member's_sign": {"agree": 3, "disagree": 0}, "on_each_pair's_order": {"agree": 3, "disagree": 0}}, "PBE0-D3(BJ) against ωB97M-V": {"on_each_member's_sign": {"agree": 3, "disagree": 0}, "on_each_pair's_order": {"agree": 3, "disagree": 0}, "mean_difference": 0.0267, "mean_absolute_difference_as_percent_of_the_mean_size": 0.5, "mean_absolute_difference_in_changes_between_members_as_percent_of_their_mean_size": 8.4}, "r²SCAN-D4 against ωB97M-V": {"on_each_member's_sign": {"agree": 3, "disagree": 0}, "on_each_pair's_order": {"agree": 3, "disagree": 0}, "mean_difference": 0.287, "mean_absolute_difference_as_percent_of_the_mean_size": 2.4, "mean_absolute_difference_in_changes_between_members_as_percent_of_their_mean_size": 5.8}, "B2GP-PLYP-D3(BJ) against ωB97M-V": {"on_each_member's_sign": {"agree": 3, "disagree": 0}, "on_each_pair's_order": {"agree": 3, "disagree": 0}, "mean_difference": 0.0133, "mean_absolute_difference_as_percent_of_the_mean_size": 1.3, "mean_absolute_difference_in_changes_between_members_as_percent_of_their_mean_size": 28.6}, "CCSD(T) against ωB97M-V": {"on_each_member's_sign": {"agree": 3, "disagree": 0}, "on_each_pair's_order": {"agree": 3, "disagree": 0}, "mean_difference": 0.183, "mean_absolute_difference_as_percent_of_the_mean_size": 1.7, "mean_absolute_difference_in_changes_between_members_as_percent_of_their_mean_size": 29.2}}}, {"quantity": "the threshold at 0 K of dissociative attachment, with the electron on what remains, in eV", "methods_and_checks": ["A threshold is the least energy that an electron has to bring for the parts at rest, with no barrier or resonance calculated, and a negative one means that the step gives out energy. Single points in PySCF, in a triple-zeta basis with diffuse functions (quadruple zeta for CCSD(T)), on ωB97X-D3(BJ) structures, with a shared spin–orbit shift and, unless the value is vertical, zero-point energy. A member may never have been made. Each ion has the lowest form that any start reached. Other isomers weren't searched for, and may lie lower. Thresholds of attachment aren't checked against measurements."], "members": [{"member": "e⁻ + TeO2 → TeO⁻ + O", "note": "ωB97M-V is 0.39 eV from CCSD(T) for this value, so the main value is unsure.", "ωB97M-V": 1.83, "PBE0-D3(BJ)": 1.82, "r²SCAN-D4": 2.14, "B2GP-PLYP-D3(BJ)": 2.24, "CCSD(T)": 2.22}, {"member": "e⁻ + TeO2Br → TeOBr⁻ + O", "note": "The methods disagree on the spin of TeOBr⁻: the triplet is lower in r²SCAN-D4, by up to 0.09 eV. The relaxed TeOBr⁻ is taken as the singlet in every method.", "ωB97M-V": 0.0, "PBE0-D3(BJ)": 0.19, "r²SCAN-D4": 0.56, "B2GP-PLYP-D3(BJ)": 0.06, "CCSD(T)": 0.17}, {"member": "e⁻ + TeO2Br2 → TeOBr2⁻ + O", "ωB97M-V": -0.91, "PBE0-D3(BJ)": -0.91, "r²SCAN-D4": -0.73, "B2GP-PLYP-D3(BJ)": -0.8, "CCSD(T)": -0.57}], "agreement": {"margin": 0.05, "all methods": {"on_each_member's_sign": {"agree": 2, "disagree": 0, "too_close_to_tell": 1}, "on_each_pair's_order": {"agree": 3, "disagree": 0}}, "PBE0-D3(BJ) against ωB97M-V": {"on_each_member's_sign": {"agree": 2, "disagree": 0, "too_close_to_tell": 1}, "on_each_pair's_order": {"agree": 3, "disagree": 0}, "mean_difference": 0.06, "mean_absolute_difference_as_percent_of_the_mean_size": 7.3, "mean_absolute_difference_in_changes_between_members_as_percent_of_their_mean_size": 7.3}, "r²SCAN-D4 against ωB97M-V": {"on_each_member's_sign": {"agree": 2, "disagree": 0, "too_close_to_tell": 1}, "on_each_pair's_order": {"agree": 3, "disagree": 0}, "mean_difference": 0.35, "mean_absolute_difference_as_percent_of_the_mean_size": 38.3, "mean_absolute_difference_in_changes_between_members_as_percent_of_their_mean_size": 13.9}, "B2GP-PLYP-D3(BJ) against ωB97M-V": {"on_each_member's_sign": {"agree": 2, "disagree": 0, "too_close_to_tell": 1}, "on_each_pair's_order": {"agree": 3, "disagree": 0}, "mean_difference": 0.193, "mean_absolute_difference_as_percent_of_the_mean_size": 21.2, "mean_absolute_difference_in_changes_between_members_as_percent_of_their_mean_size": 12.8}, "CCSD(T) against ωB97M-V": {"on_each_member's_sign": {"agree": 2, "disagree": 0, "too_close_to_tell": 1}, "on_each_pair's_order": {"agree": 3, "disagree": 0}, "mean_difference": 0.3, "mean_absolute_difference_as_percent_of_the_mean_size": 32.8, "mean_absolute_difference_in_changes_between_members_as_percent_of_their_mean_size": 8.0}}}]}